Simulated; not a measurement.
{"material": "amorphous SiO₂/largely crystalline HfO₂ with an oxide layer of Eu", "family": "dipole layers between amorphous silica and largely crystalline hafnia", "design": {"dopant": "Eu", "codopant": null, "share": 50}, "added_cations_1e14_per_cm2": {"Eu": 7.26}, "method": "Learned potentials made this structure. NEP89 quenched the two films, and PET-MAD relaxed them, and then, with every mass set to 25 u, melted the middle of the stack at 5000 K, held it at 3200 K for 4.5 ps, cooled it to 1400 K in 9 ps and then to 100 K, and relaxed it. r²SCAN in VASP at 420 eV (PAW, Γ point, dipole correction) then relaxed it for up to 12 steps, towards 0.12 eV/Å. Atoms tagged 0 stayed where the potentials put them, and those tagged 2 moved as one body. A threshold shift is the vacuum step of a blank, which is the same stack with a layer of HfO₂, less this stack's. The learned potential is poor for open 4f shells, so it melted Y in place of Eu, and only the DFT relaxation tells the two apart. There Eu is trivalent, with its 4f electrons held in the core, so their levels are left out of the gap. Our DFT code has no PAW file of Eu, Gd or Yb with 4f in the core, so VASP calculated these cells. The undoped ones are our DFT code's.", "check_against_measurements": "This method missed its check: for six elements, differences between mean shifts were 0.32 V off, where 0.25 was allowed and predicting no change gives 0.44. That supports a large change's direction, and not its size. The other quantities are unchecked. No measured shift was compared for Eu.", "limits": "There is no silicon channel, gate metal or fixed charge, and the layer was put at the interface by hand. The potentials have no explicit long-range electrostatics. PET-MAD's energies favour large dipoles more than r²SCAN's do, so it probably exaggerates differences between layers. The slab's free faces can set its gap. The melt's height is fixed by an assumed volume for each oxide, which the added thickness mostly repeats.", "note": "This is one small glass. Its step scatters from glass to glass by 0.6 to 1.2 V, depending on the layer, so only the mean of many is a prediction. A state's shares are of its weight inside VASP's PAW spheres, and another division would give other shares.", "zero_of_the_shifts": "The blank only adds HfO₂ to HfO₂, which should shift nothing, yet its vacuum step lies 0.26 ± 0.05 V from that of the stack with no layer, for an unknown cause. So the zero of these shifts is unsure by about that much, and those from the blank were mostly more negative than the measured ones.", "threshold_shift_of_all_cells_V": {"mean": -0.406, "standard_error": 0.071, "cells": 128, "mean_from_the_stack_with_no_layer": -0.141}, "r2SCAN": {"vacuum_step_hafnia_less_silica_eV": -1.719, "slab_gap_eV": 3.833, "highest_filled_state_shares": {"O": 0.91, "Si": 0.01, "Hf": 0.0, "Eu": 0.08}, "lowest_empty_state_shares": {"O": 0.14, "Si": 0.0, "Hf": 0.86, "Eu": 0.0}, "threshold_shift_V": -0.204, "largest_force_left_eV_per_angstrom": 0.11, "dopants": {"Eu": {"effective_coordination_number": 5.48, "oxygen_bond_angstrom": 2.309, "share_of_its_oxygens_on_Si": 0.48, "share_of_its_oxygens_on_Hf": 0.58}}, "Si_O_Si_bridges": 40, "oxygens_on_one_Si": 16, "O_O_bonds": 0}, "structure_from_the_learned_potentials": {"cell_angstrom": [10.5, 10.5, 29.0], "elements": "O O O O O Si O Si O O O O Si O Si O Si O Si O O O O Si O Si Si Si O Si O O O Si O Si Si O Si Si O O Si O O Si O Si O O O O O O O Si Si O O O O Si O O O O O O Si O O Si O O O O Hf O Hf Hf Hf Hf O O O O O O O Hf O O O O O O Hf O Hf Hf O O O O O O Hf O O O O Hf O Hf O O O Hf O Hf O O O O Hf O O O O O Hf Hf Hf O O Hf Hf O O Hf O Hf Hf Hf Eu O O Eu O O Eu O O Eu O Eu Eu O Eu Eu O O O O", "tags": "11101000101010011001111111101001000111111101001000110011101000000100001011211122222121222121112122121111212211212121222222112212221211111211211211111111111111111111", "positions_angstrom": [[5.524, 9.614, 11.948], [6.682, 10.102, 9.258], [6.91, 1.614, 14.067], [7.817, 4.798, 7.825], [1.099, 4.029, 11.77], [1.522, 1.25, 6.074], [5.402, 3.393, 7.568], [4.64, 0.647, 6.206], [1.919, 3.12, 16.346], [2.52, 8.545, 5.254], [4.324, 4.767, 9.627], [1.077, 5.396, 6.555], [5.073, 0.061, 9.209], [9.558, 6.74, 7.786], [8.636, 4.002, 6.669], [9.091, 1.173, 9.018], [5.677, 0.751, 11.725], [3.071, 0.876, 5.96], [10.462, 2.067, 8.428], [3.094, 8.643, 12.229], [1.86, 6.407, 11.852], [7.663, 6.58, 9.759], [6.166, 1.7, 16.476], [2.148, 4.993, 12.498], [8.96, 9.58, 10.5], [1.916, 7.922, 11.352], [6.373, 0.609, 15.242], [1.106, 8.886, 5.972], [8.384, 5.975, 13.993], [4.436, 5.568, 5.573], [0.708, 10.421, 5.512], [0.504, 2.778, 9.745], [4.964, 9.688, 5.572], [10.241, 6.297, 6.367], [1.336, 2.779, 5.469], [9.496, 9.122, 11.968], [4.803, 5.359, 11.088], [7.34, 1.0, 11.338], [4.688, 8.257, 12.35], [8.033, 0.265, 9.951], [6.194, 4.798, 11.739], [9.708, 5.11, 9.927], [2.011, 4.146, 6.101], [2.184, 7.834, 9.751], [1.316, 8.785, 7.598], [4.153, 4.334, 8.053], [9.706, 10.349, 12.964], [5.995, 3.208, 6.044], [0.04, 7.7, 5.589], [4.352, 5.691, 7.194], [3.741, 4.658, 12.181], [4.845, 6.987, 11.262], [7.597, 3.036, 5.938], [9.241, 5.176, 5.7], [3.593, 9.836, 9.363], [10.318, 3.811, 10.794], [8.583, 4.707, 14.933], [9.753, 3.099, 7.41], [8.457, 8.007, 12.555], [5.626, 4.54, 5.179], [3.855, 8.33, 7.493], [4.02, 8.399, 5.864], [4.667, 7.1, 5.127], [5.421, 1.825, 5.44], [1.115, 1.322, 7.62], [4.972, 1.187, 10.33], [2.792, 3.655, 7.454], [5.012, 0.698, 7.79], [2.661, 8.774, 8.516], [3.067, 4.83, 5.059], [4.866, 1.672, 12.73], [8.626, 5.834, 8.755], [5.744, 0.272, 20.272], [6.69, 2.855, 18.9], [2.258, 1.968, 23.939], [3.971, 7.865, 18.258], [3.949, 9.319, 19.805], [0.674, 5.312, 18.113], [7.508, 8.366, 23.512], [2.256, 5.78, 22.417], [0.507, 8.367, 23.515], [0.508, 3.115, 23.514], [7.508, 6.893, 22.124], [9.273, 4.922, 16.421], [0.507, 9.617, 21.93], [2.25, 8.243, 20.043], [0.508, 1.644, 22.125], [5.759, 7.221, 23.938], [0.508, 4.367, 21.932], [5.843, 6.828, 18.553], [9.255, 9.66, 23.886], [7.334, 5.335, 18.107], [2.415, 5.604, 20.158], [5.029, 10.23, 15.248], [9.256, 1.968, 23.938], [4.272, 5.256, 18.022], [4.008, 8.366, 23.516], [7.506, 1.643, 22.124], [10.436, 3.086, 16.368], [5.757, 5.779, 22.416], [4.03, 0.007, 18.155], [0.738, 10.382, 17.988], [0.142, 2.612, 18.255], [9.046, 7.845, 16.391], [2.257, 7.219, 23.941], [7.836, 7.696, 18.879], [5.756, 0.53, 22.414], [9.257, 7.219, 23.94], [5.679, 8.217, 20.052], [0.228, 7.8, 18.639], [4.005, 4.365, 21.933], [0.637, 9.514, 19.767], [7.507, 9.616, 21.929], [2.076, 6.838, 18.535], [4.005, 9.616, 21.931], [2.268, 0.277, 20.249], [2.255, 9.661, 23.889], [2.257, 0.53, 22.415], [0.508, 6.894, 22.126], [9.257, 0.531, 22.413], [5.757, 1.97, 23.939], [5.757, 4.411, 23.891], [4.242, 2.67, 18.397], [9.309, 5.592, 20.064], [7.507, 3.115, 23.515], [4.008, 1.643, 22.126], [5.732, 5.352, 20.248], [4.007, 6.892, 22.128], [7.505, 4.366, 21.932], [2.254, 4.41, 23.892], [9.262, 6.52, 17.903], [9.258, 5.78, 22.416], [7.432, 9.379, 19.867], [9.772, 1.366, 15.728], [6.022, 7.354, 16.552], [0.355, 4.0, 19.773], [3.89, 4.197, 19.765], [9.257, 4.409, 23.888], [9.27, 10.195, 20.215], [7.693, 4.229, 19.899], [5.758, 9.661, 23.888], [5.723, 1.159, 18.4], [2.762, 4.873, 15.867], [4.007, 3.115, 23.516], [8.943, 1.736, 13.384], [9.662, 3.616, 14.409], [0.465, 8.498, 11.654], [4.242, 8.365, 15.964], [2.184, 3.083, 19.912], [9.19, 3.04, 20.275], [5.938, 3.921, 16.959], [9.074, 3.441, 11.736], [5.166, 7.766, 13.828], [2.236, 1.557, 18.316], [4.485, 4.239, 15.295], [7.467, 7.901, 14.751], [5.532, 3.478, 13.515], [7.101, 4.089, 15.1], [8.181, 5.882, 11.703], [9.24, 10.087, 16.889], [1.985, 4.984, 14.089], [7.375, 10.427, 18.168], [2.506, 6.786, 16.439], [7.609, 10.027, 15.356]]}, "structure_after_r2SCAN": {"cell_angstrom": [10.5, 10.5, 29.0], "elements": "O O O O O Si O Si O O O O Si O Si O Si O Si O O O O Si O Si Si Si O Si O O O Si O Si Si O Si Si O O Si O O Si O Si O O O O O O O Si Si O O O O Si O O O O O O Si O O Si O O O O Hf O Hf Hf Hf Hf O O O O O O O Hf O O O O O O Hf O Hf Hf O O O O O O Hf O O O O Hf O Hf O O O Hf O Hf O O O O Hf O O O O O Hf Hf Hf O O Hf Hf O O Hf O Hf Hf Hf Eu O O Eu O O Eu O O Eu O Eu Eu O Eu Eu O O O O", "tags": "11101000101010011001111111101001000111111101001000110011101000000100001011211122222121222121112122121111212211212121222222112212221211111211211211111111111111111111", "positions_angstrom": [[5.582, 9.571, 11.941], [6.682, 10.102, 9.253], [7.01, 1.643, 14.032], [7.817, 4.798, 7.825], [1.12, 4.081, 11.767], [1.522, 1.25, 6.074], [5.402, 3.393, 7.568], [4.64, 0.647, 6.206], [2.066, 3.161, 16.368], [2.52, 8.545, 5.254], [4.308, 4.766, 9.621], [1.077, 5.396, 6.555], [5.07, 0.063, 9.211], [9.558, 6.74, 7.786], [8.636, 4.002, 6.669], [9.092, 1.189, 9.01], [5.705, 0.712, 11.736], [3.071, 0.876, 5.96], [10.462, 2.067, 8.428], [3.126, 8.679, 12.184], [1.889, 6.448, 11.933], [7.673, 6.609, 9.744], [6.225, 1.687, 16.451], [2.176, 5.016, 12.532], [8.988, 9.606, 10.478], [1.949, 7.927, 11.335], [6.516, 0.633, 15.207], [1.106, 8.886, 5.972], [8.525, 6.029, 14.039], [4.436, 5.568, 5.573], [0.708, 10.421, 5.512], [0.521, 2.781, 9.742], [4.964, 9.688, 5.572], [10.241, 6.297, 6.367], [1.336, 2.779, 5.469], [9.542, 9.135, 11.933], [4.804, 5.36, 11.067], [7.353, 0.989, 11.329], [4.704, 8.245, 12.342], [8.034, 0.272, 9.937], [6.206, 4.79, 11.684], [9.728, 5.111, 9.893], [2.011, 4.146, 6.101], [2.229, 7.796, 9.739], [1.316, 8.785, 7.598], [4.153, 4.334, 8.053], [9.819, 10.33, 12.95], [5.995, 3.208, 6.044], [0.04, 7.7, 5.589], [4.352, 5.691, 7.194], [3.751, 4.666, 12.167], [4.852, 6.984, 11.247], [7.597, 3.036, 5.938], [9.241, 5.176, 5.7], [3.581, 9.849, 9.354], [10.356, 3.836, 10.775], [8.732, 4.741, 14.947], [9.753, 3.099, 7.41], [8.491, 8.043, 12.531], [5.626, 4.54, 5.179], [3.855, 8.33, 7.493], [4.02, 8.399, 5.864], [4.667, 7.1, 5.127], [5.421, 1.825, 5.44], [1.115, 1.322, 7.62], [4.975, 1.168, 10.355], [2.792, 3.655, 7.454], [5.012, 0.698, 7.79], [2.661, 8.774, 8.516], [3.067, 4.83, 5.059], [4.9, 1.598, 12.778], [8.626, 5.834, 8.755], [5.884, 0.292, 20.269], [6.974, 2.824, 18.817], [2.392, 1.966, 23.921], [4.093, 7.847, 18.319], [4.078, 9.336, 19.797], [0.814, 5.326, 18.113], [7.641, 8.364, 23.494], [2.39, 5.778, 22.399], [0.641, 8.365, 23.497], [0.642, 3.114, 23.496], [7.642, 6.891, 22.106], [9.374, 4.922, 16.464], [0.64, 9.616, 21.912], [2.383, 8.253, 20.041], [0.642, 1.642, 22.107], [5.892, 7.219, 23.92], [0.642, 4.365, 21.914], [5.972, 6.858, 18.584], [9.389, 9.658, 23.868], [7.461, 5.379, 18.141], [2.496, 5.617, 20.193], [5.23, 10.186, 15.137], [9.39, 1.966, 23.92], [4.261, 5.264, 18.021], [4.142, 8.364, 23.498], [7.64, 1.641, 22.106], [10.582, 3.124, 16.364], [5.89, 5.777, 22.398], [4.228, -0.018, 18.111], [0.952, 10.35, 17.993], [0.25, 2.642, 18.243], [9.125, 7.829, 16.42], [2.391, 7.217, 23.923], [7.953, 7.714, 18.895], [5.89, 0.528, 22.396], [9.391, 7.217, 23.922], [5.813, 8.25, 20.06], [0.338, 7.811, 18.656], [4.139, 4.364, 21.915], [0.79, 9.509, 19.771], [7.64, 9.615, 21.911], [2.195, 6.841, 18.554], [4.139, 9.614, 21.913], [2.423, 0.274, 20.248], [2.388, 9.659, 23.871], [2.39, 0.529, 22.397], [0.641, 6.892, 22.108], [9.391, 0.529, 22.395], [5.891, 1.968, 23.921], [5.89, 4.409, 23.873], [4.473, 2.685, 18.526], [9.434, 5.59, 20.055], [7.641, 3.113, 23.497], [4.141, 1.642, 22.108], [5.845, 5.34, 20.223], [4.141, 6.89, 22.11], [7.639, 4.364, 21.914], [2.388, 4.408, 23.874], [9.375, 6.537, 17.914], [9.391, 5.778, 22.398], [7.561, 9.394, 19.864], [9.966, 1.405, 15.721], [6.1, 7.343, 16.595], [0.484, 4.012, 19.767], [3.98, 4.229, 19.78], [9.39, 4.407, 23.87], [9.41, 10.188, 20.18], [7.835, 4.222, 19.889], [5.891, 9.659, 23.87], [5.902, 1.172, 18.403], [2.865, 4.93, 15.904], [4.141, 3.113, 23.498], [9.086, 1.765, 13.392], [9.848, 3.689, 14.421], [0.491, 8.498, 11.579], [4.287, 8.428, 16.017], [2.302, 3.105, 19.9], [9.34, 3.061, 20.304], [6.071, 3.964, 16.953], [9.112, 3.469, 11.726], [5.147, 7.718, 13.819], [2.399, 1.582, 18.259], [4.571, 4.317, 15.295], [7.511, 7.956, 14.735], [5.59, 3.475, 13.492], [7.262, 4.078, 15.059], [8.214, 5.89, 11.709], [9.415, 10.088, 16.926], [2.06, 4.98, 14.13], [7.494, 10.414, 18.163], [2.561, 6.834, 16.467], [7.796, 10.112, 15.342]]}, "run_times": ["melt and quench of 2 cells with the learned potential PET-MAD, 64 runs (164 atoms): 2,331 to 5,099 s each on 4 vCPUs (AMD EPYC, Intel Xeon).", "r²SCAN relaxation in VASP, 128 runs (164 atoms): 930 to 4,250 s each on 16 vCPUs (AMD EPYC, Intel Xeon).", "HSE06 single point in VASP, 4 runs (164 atoms): 1,273 to 1,551 s each on 16 vCPUs (AMD EPYC)."]}